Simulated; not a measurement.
{"formula": "V2SiO5", "space_group": "Fddd", "property": "refractive index and optical absorption", "method": {"name": "r²SCAN+U by independent particles, moved to HSE06's gap, without excitons, local fields, phonons or spin–orbit coupling", "program": "dft", "known_error": "We have no test on magnets, and in our tests on 54 other crystals with direct gaps over 1.2 eV, it missed the refractive index measured below the gap by 3% on average."}, "notes": ["The onsets share the error of HSE06's gap. In our tests on seven magnetic oxides of Ti or V, HSE06's gap was 0.9 to 2.2 eV wider than the measured one.", "Coordinates of k are in the reciprocal axes of the conventional cell.", "The remaining notes are on the crystal's structure and ground state.", "In our tests on oxides, the gap in r²SCAN with a U missed measured ones by 0.5 eV on average, and was about as often too wide as too narrow.", "r²SCAN+U can choose the wrong magnetic order, or give one to a crystal that really has none.", "With a U, an order of the d orbitals can distort a crystal far more than it really does."], "caution": "Some of these results are doubtful; see the notes after them.", "structure": {"origin_choice": 2, "cell": {"a": 7.503, "b": 7.689, "c": 12.448}, "sites": [["V", "16c", 0, 0, 0], ["Si", "8b", 0.125, 0.125, 0.625], ["O", "8a", 0.125, 0.125, 0.125], ["O", "32h", 0.003, 0.0004, 0.3042]], "relaxed_in": "r²SCAN+U (U = 1 eV on V)", "starting_structure": "a calculated one from the Alexandria database"}, "values": {"refractive_index_at_long_wavelengths": 1.94, "electronic_permittivity": 3.77, "refractive_index_at_589_nm": 1.99, "refractive_index_at_589_nm_by_polarisation": {"along a": 2.06, "along b": 1.97, "along c": 1.95}, "birefringence_at_long_wavelengths": 0.106, "birefringence_at_589_nm": 0.111, "abbe_number": 24, "onset_of_direct_absorption_at_1_per_μm_eV": 3.3, "onset_above_band_gap_eV": 0.29, "onset_of_direct_absorption_at_10_per_μm_eV": 3.5, "direct_absorption_at_589_nm_per_μm": 0, "efficiency_of_an_ideal_solar_cell_0.5_μm_thick_by_direct_absorption_percent": 2.3}, "ground_state": {"method": "r²SCAN+U", "program": "dft", "energy_above_hull_meV_per_atom": 0, "magnetic_order": "antiferromagnetic"}, "notes_on_the_results": {"notes": ["Every transition is moved up by 1.58 eV, which makes the least direct gap 3.09 eV, as in HSE06. The band gap in HSE06 is 3.00 eV, and without phonons nothing is absorbed between the two.", "The transition across r²SCAN+U's least direct gap, at the zone-boundary point k = (0, 1, 0), is forbidden or nearly so: its Kane energy 2|p|²/m is under 0.01 eV. No transition at that point up to 3.0 eV higher has a mean Kane energy of 1 eV.", "The polarisations' onsets lie close together: their spread, from where one reaches 1 per μm to where all do, is 0.07 eV.", "Up to 10 eV, the mean ε₂, smoothed, has peaks of 0.82 at 3.5 eV, 0.54 at 4.7 eV, 3.7 at 5.7 eV and 4.6 at 8.9 eV.", "Sunlight (AM1.5G) offers 1.9 mA/cm² above the band gap of 3.00 eV, of which a film 500 nm thick on a mirror, with no reflection at its front, absorbs 0.9. With only the radiative loss of a perfect absorber with that gap, a film's efficiency would be 2.3%. That is as uncertain as the absorption near the edge.", "The shift exceeds the gap that it corrects, so the strength of the absorption near the edge is uncertain. Where that absorption is strong, the index is uncertain too, even at long wavelengths. In a magnet one shift for all transitions is crude, and those within an ion's own shell, which colour many such crystals, are missing.", "The remaining notes are on the crystal's structure and ground state.", "The crystal's relaxation began in space group I4_1/amd with 16 atoms in the primitive cell, and didn't keep that symmetry."]}, "run_times": {"this_property": ["HSE06 single point with band energies (16 atoms, 45 k-points, bands at 1 k-point, spin-polarised): 2.0 min on 16 vCPUs (Intel Xeon).", "r²SCAN+U single point with independent-particle optics, 2 runs (16 atoms, 200 k-points, spin-polarised): 34 s (1 k-point for the optics, 42 empty bands) and 7.9 min (63 empty bands) on 16 vCPUs (Intel Xeon).", "Together these used 2.8 vCPU-hours."]}}